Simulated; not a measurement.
{"formula": "Hf4NbC5", "space_group": "I4/m", "property": "plasma frequency and Fermi velocity", "method": {"name": "r²SCAN", "program": "The DFT code and BoltzTraP2 26.3.1", "known_error": "In our tests on 28 metals, its plasma frequencies missed the measured ones by 13% in the median and were mostly too high, most of all in the magnets Fe and FeSn, at 1.7 and 2.6 times the measured."}, "notes": ["BoltzTraP2 interpolated the bands from 282 irreducible k-points. The sums over the Fermi surface are at 300 K, without spin–orbit coupling. The plasma frequency is Drude's, unscreened. All electrons are taken to have one mean free path λ, which isn't calculated. Correlations that make electrons heavier are left out."], "values": {"plasma_frequency_eV": 4.67, "rms_fermi_velocity_1e5_m_per_s": 7.48, "resistivity_times_mean_free_path_1e-16_ohm_m2": 17.0, "lowest_plasma_frequency_eV": 4.66, "highest_plasma_frequency_eV": 4.68, "resistivity_times_mean_free_path_along_best_axis_1e-16_ohm_m2": 16.7, "resistivity_times_mean_free_path_along_worst_axis_1e-16_ohm_m2": 17.2}, "structure": {"cell": {"a": 7.279, "c": 4.606}, "sites": [["Hf", "8h", 0.2004, 0.4005, 0], ["Nb", "2a", 0, 0, 0], ["C", "2b", 0, 0, 0.5], ["C", "8h", 0.0992, 0.7037, 0]], "relaxed_in": "r²SCAN", "starting_structure": "a calculated one from the Alexandria database"}, "ground_state": {"method": "r²SCAN", "program": "dft", "energy_above_hull_meV_per_atom": 2, "magnetic_order": "none"}, "notes_on_the_results": {"notes": ["The plasma frequency is 4.66 eV in the ab plane and 4.68 along c, with a root mean square of 4.67. On their own k-mesh, these sums have 0.18 states per eV and atom at the Fermi level.", "The resistivity times λ is 17.2 × 10⁻¹⁶ Ω m² in the ab plane and 16.7 along c, with a harmonic mean of 17.0."]}, "run_times": {"this_property": ["r²SCAN single point with band energies (10 atoms, 360 k-points, bands at 94 k-points): 26 s on 4 vCPUs (AMD EPYC).", "r²SCAN single point with band energies, 2 runs (10 atoms, 360 k-points): 12 s (bands at 282 k-points) and 15 s (bands at 320 k-points) on 16 vCPUs (AMD EPYC).", "BoltzTraP2, band interpolation and Boltzmann transport, 2 runs (10 atoms, 7 bands): 10 s (282 irreducible k-points) and 11 s (94 irreducible k-points) on 4 vCPUs (AMD EPYC).", "Together these used 10 vCPU-minutes."]}}